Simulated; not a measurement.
{"formula": "CrSi2", "space_group": "I4/mmm", "property": "optical response and colour of a metal", "method": {"name": "r²SCAN", "program": "dft", "known_error": "In our tests on 21 metals, its reflectance near 633 nm missed the measured one by 4 percentage points in the median, but by 19 to 28 in copper, TiN and AuAl₂, and in an earlier test by 38 in VN."}, "notes": ["The spectrum is that of independent particles, without local fields or spin–orbit coupling. The free electrons' damping isn't calculated, but taken as 0.1 eV. The transitions between bands are smeared by 0.1 eV, and their lifetimes, which would smooth peaks and dips, are left out.", "A reflectance is a flat surface's at normal incidence, and the colour is that of its mirror reflection in daylight. They and ε are means over polarisations. The film is free-standing and has that mean ε, and the sunlight is AM1.5G. The sphere is far smaller than the wavelength, and a value for a range is a mean over photon energy."], "caution": "Some of these results are doubtful; see the notes after them.", "structure": {"cell": {"a": 3.053, "c": 7.472}, "sites": [["Cr", "2a", 0, 0, 0], ["Si", "4e", 0, 0, 0.3373]], "relaxed_in": "r²SCAN", "starting_structure": "a calculated one from the Open Quantum Materials Database"}, "values": {"unscreened_plasma_energy_of_free_electrons_eV": null, "polarisation_of_plasmon_and_onset": "none, as they are those of the mean ε", "lowest_plasmon_eV": null, "interband_onset_eV": null, "reflectance_percent": {"450 nm": 50, "550 nm": 45, "633 nm": 44, "650 nm": 44}, "permittivity_at_633_nm": {"ε1": 22, "ε2": 9.1}, "interband_ε2": {"0.5 eV": 6.7, "0.75 eV": 7.7, "1 eV": 8.0, "1.25 eV": 8.0, "1.5 eV": 8.1, "2 eV": 9.1, "3 eV": 19, "5 eV": 36}, "colour_CIELAB": {"L*": 73, "a*": 1, "b*": -4, "C*": 4}, "sunlight_absorbed_by_an_opaque_piece_percent": 55, "daylight_through_a_10_nm_film_percent": 27, "width_of_hyperbolic_range_eV": 0.0, "absorption_of_a_small_sphere_in_water_um2_per_um3": {"400 to 700 nm": 3.6, "700 to 1350 nm": 1.5}, "mean_interband_ε2_from_800_to_2500_nm": 7.8}, "ground_state": {"method": "r²SCAN", "program": "dft", "energy_above_hull_meV_per_atom": 0, "magnetic_order": "none"}, "notes_on_the_results": {"notes": ["In this method it is a semimetal, whose few free carriers depend on how the Fermi level is smeared. Their plasma energy comes out about 1.1 eV (1.0 across c and 1.4 along c), which is too rough to count as a value, and the plasmon gets none either.", "Up to 8 eV, the mean ε₂ of the transitions between bands has a local peak of 36 at 5.0 eV. It is already over 1 at 0.3 eV, the lowest energy that is looked at, so no onset is given.", "At 633 nm, depending on the polarisation, it reflects 43% across c and 48% along c, a contrast of 6 points by the unrounded values.", "The absorption of a small sphere of it in water has no strong, clear peak between 0.5 and 5 eV, but rises to 13 μm² per μm³ by 5 eV. The sphere's plasmon needs ε₁ near −3.5 and a small ε₂.", "From 5.05 eV to 5.70 eV, ε₁ is negative for one polarisation and positive for another. But to count as hyperbolic it has to be larger in size than ε₂ in both, and no such range is 0.05 eV wide. Within that stretch it comes nearest at 5.44 eV, where ε is −8.9 + 26i across c and 13 + 33i along c."]}, "run_times": {"this_property": ["r²SCAN single point with independent-particle optics (3 atoms, 1,600 k-points, 18 empty bands): 4.2 min on 4 vCPUs (AMD EPYC)."]}}